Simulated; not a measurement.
{"formula": "C8H8Cl2N4", "space_group": "P-1", "property": "Bader charges", "method": {"name": "r²SCAN+rVV10, with Bader's analysis of the density", "program": "our DFT code", "known_error": "In our tests on over 100 crystals, our DFT code's and VASP's mean charges of an element differed by 0.01 e in the median, and by about 0.3 e at most, in perchlorates, where our DFT code's match a calculation with all the electrons."}, "notes": ["Sites are numbered by element in the order of the structure's list, and are given only where an element's atoms differ by 0.05 e or more.", "A Bader charge is not an oxidation state: in a salt it's usually smaller, and in an alloy it also counts how the atoms share the space.", "Our own script averages the atoms' charges, and gives any maximum of the density on a bond between two like atoms of a non-metal or metalloid to those atoms.", "The remaining notes are on the crystal's structure and ground state.", "In a crystal of molecules, the gap in r²SCAN+rVV10 was typically 35 to 45% narrower than by G₀W₀ in our tests."], "values": {"mean_charges_e": {"C": 0.63, "H": 0.05, "N": -1.26, "Cl": -0.2}, "charges_of_unlike_sites_e": {"C1": -0.02, "C2": 1.35, "C3": 1.1, "C4": 1.08, "C5": 0.48, "C6": 0.35, "C7": 0.76, "C8": -0.03, "H1": 0.04, "H2": 0.01, "H3": 0.04, "H4": 0.02, "H5": 0.15, "H6": 0.04, "H7": 0.04, "H8": 0.05, "N1": -1.28, "N2": -1.23, "N3": -1.26, "N4": -1.3}, "mean_basin_volumes_Å3": {"C": 7.6, "H": 6.3, "N": 14.9, "Cl": 28.1}}, "structure": {"cell": {"a": 6.913, "b": 8.217, "c": 8.906, "alpha": 70.1, "beta": 83.34, "gamma": 72.98}, "sites": [["C", "2i", 0.0663, 0.309, 0.4208], ["C", "2i", 0.2381, 0.0449, 0.9061], ["C", "2i", 0.2375, 0.2983, 0.9427], ["C", "2i", 0.2539, 0.4886, 0.0485], ["C", "2i", 0.2606, 0.2075, 0.1093], ["C", "2i", 0.2744, 0.313, 0.3453], ["C", "2i", 0.2761, 0.0253, 0.1617], ["C", "2i", 0.3457, 0.4615, 0.366], ["H", "2i", 0.0442, 0.5633, 0.6333], ["H", "2i", 0.0161, 0.2018, 0.4051], ["H", "2i", 0.0738, 0.2853, 0.5483], ["H", "2i", 0.2377, 0.5923, 0.317], ["H", "2i", 0.2575, 0.6121, 0.0651], ["H", "2i", 0.355, 0.4368, 0.4936], ["H", "2i", 0.3836, 0.1837, 0.3981], ["H", "2i", 0.4939, 0.4665, 0.3096], ["N", "2i", 0.2237, 0.2171, 0.8385], ["N", "2i", 0.2346, 0.4733, 0.9081], ["N", "2i", 0.2644, 0.9436, 0.0593], ["N", "2i", 0.2706, 0.3344, 0.1739], ["Cl", "2i", 0.2267, 0.9262, 0.7797], ["Cl", "2i", 0.3147, 0.8939, 0.3588]], "relaxed_in": "r²SCAN+rVV10", "starting_structure": "a measured one from the Crystallography Open Database"}, "ground_state": {"method": "r²SCAN+rVV10", "program": "our DFT code", "energy_above_hull_meV_per_atom": 302, "magnetic_order": "none"}, "run_times": {"this_property": ["Our DFT code, r²SCAN+rVV10 single point with Bader charges (44 atoms, 96 k-points): 30 s on 16 vCPUs (AMD EPYC)."]}}